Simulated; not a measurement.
{"formula": "YPtIn5", "space_group": "P4/mmm", "property": "plasma frequency and Fermi velocity", "method": {"name": "r²SCAN", "program": "The DFT code and BoltzTraP2 26.3.1", "known_error": "In our tests on 28 metals, its plasma frequencies missed the measured ones by 13% in the median and were mostly too high, most of all in the magnets Fe and FeSn, at 1.7 and 2.6 times the measured."}, "notes": ["BoltzTraP2 interpolated the bands from 320 irreducible k-points. The sums over the Fermi surface are at 300 K, without spin–orbit coupling. The plasma frequency is Drude's, unscreened. All electrons are taken to have one mean free path λ, which isn't calculated. Correlations that make electrons heavier are left out."], "structure": {"cell": {"a": 4.685, "c": 7.443}, "sites": [["Y", "1a", 0, 0, 0], ["Pt", "1b", 0, 0, 0.5], ["In", "1c", 0.5, 0.5, 0], ["In", "4i", 0, 0.5, 0.2967]], "relaxed_in": "r²SCAN", "starting_structure": "a calculated one from the Open Quantum Materials Database"}, "values": {"plasma_frequency_eV": 5.5, "rms_fermi_velocity_1e5_m_per_s": 8.61, "resistivity_times_mean_free_path_1e-16_ohm_m2": 14.6, "lowest_plasma_frequency_eV": 4.13, "highest_plasma_frequency_eV": 6.07, "resistivity_times_mean_free_path_along_best_axis_1e-16_ohm_m2": 12.2, "resistivity_times_mean_free_path_along_worst_axis_1e-16_ohm_m2": 24.6}, "ground_state": {"method": "r²SCAN", "program": "dft", "energy_above_hull_meV_per_atom": 25, "magnetic_order": "none"}, "notes_on_the_results": {"notes": ["The plasma frequency is 6.07 eV in the ab plane and 4.13 along c, with a root mean square of 5.50. On their own k-mesh, these sums have 0.37 states per eV and atom at the Fermi level.", "The resistivity times λ is 12.2 × 10⁻¹⁶ Ω m² in the ab plane and 24.6 along c, with a harmonic mean of 14.6."]}, "run_times": {"this_property": ["r²SCAN single point with band energies, 2 runs (7 atoms, 294 k-points): 13 s (bands at 60 k-points) and 25 s (bands at 128 k-points) on 4 vCPUs (AMD EPYC).", "r²SCAN single point with band energies, 3 runs (7 atoms, 294 k-points, bands at 320 k-points): 10 to 15 s each on 16 vCPUs (AMD EPYC), summing to 36 s.", "BoltzTraP2, band interpolation and Boltzmann transport, 3 runs (7 atoms, 4 bands): from 6 s (320 irreducible k-points) to 8 s (128 irreducible k-points) on 4 vCPUs (AMD EPYC), summing to 21 s.", "Together these used 14 vCPU-minutes."]}}